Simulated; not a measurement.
{"material": "amorphous Al₅₃P₂₆Na₂₁ oxide", "family": "silicate glasses and oxynitrides", "design": {"base": "Al", "second": "Na", "second_percent": 21, "third": "P", "third_percent": 26, "fourth": null, "fourth_percent": 0, "nitrogen": 0}, "nominal_atomic_percent": {"Al": 20.78, "Na": 8.24, "O": 60.78, "P": 10.2}, "method": "One cell of this glass, which learned potentials quenched from the melt and DFT then relaxed. One cell's values scatter about the glass's. Springs kept the hot anions from pairing. So fast a quench leaves more disorder than a real glass has, and the composition may really crystallise or unmix. VASP then calculated the cells in r²SCAN+rVV10 at one k-point, without spin. A cell counts as relaxed if no force is over 0.15 eV/Å. A learned potential proposes how the ions follow a strain or a field, and directions in which it slides are pinned. That can leave one cell's modulus a fifth too high. The moduli are Voigt's averages, an upper bound. Neighbours are counted within 1.32 times the cation's usual distance to its three nearest anions, and their means are over the cations. The mean bond length averages each kind of bond's median. The formation energy is from the elements' crystals and molecules, whose runs had their own cutoff and k-meshes, with no correction. The electrons' responses are plain r²SCAN's. The spectrum is of independent electrons on a finer mesh, with the empty bands raised by HSE06's shift. Tauc's line is fitted where α is 30,000 to 200,000 per cm, and no gap is given where it ends well below the cells' lowest transitions. The index is at 633 nm, from ε∞ in a finite field, with that spectrum's dispersion.", "check_against_measurements": {"summary": "Against measurements on dense films and bulk glasses of oxides and oxynitrides, this method's mean error, and its root-mean-square error in a change, were: density 1% low and 5% (45 cases); Young's modulus 18% low and 21% (29 cases); index 1% high and 3% (34 cases); dielectric constant κ 3% low and 37% (76 cases); Tauc gap 13% low and 23% (31 cases, and 1 with no value). Over amorphous materials of all sorts, they were 1% high and 2% for 50 bond lengths, and 1% high and 13% for 53 coordination numbers. No formation energy or thermal conductivity was compared.", "properties": {"density": {"bar": "met", "least_change_taken_as_resolved": "12%"}, "Young's modulus": {"bar": "missed, with an error in a change of 21% (23% among films), against a bar of 11% and 64% for predicting no change", "least_change_taken_as_resolved": "26%"}, "refractive index": {"bar": "missed, with an error in a change of 4.1% among films, against a bar of 3.5% and 19% for predicting no change", "least_change_taken_as_resolved": "7%"}, "dielectric constant κ": {"bar": "missed, with an error in a change of 37% (45% among films), against a bar of 15% and 90% for predicting no change", "least_change_taken_as_resolved": "45%"}, "Tauc gap": {"bar": "missed, with an error in a change of 23%, against a bar of 9% and 39% for predicting no change", "least_change_taken_as_resolved": "26%"}, "mean bond length": {"bar": "missed, with an error in a change of 2.7% among films, against a bar of 2% and 22% for predicting no change", "least_change_taken_as_resolved": "4%"}, "mean coordination number": {"bar": "missed, with an error in a change of 13% (15% among films), against a bar of 10% and 69% for predicting no change", "least_change_taken_as_resolved": "17%"}}}, "atoms_in_the_cell": {"Al": 20, "Na": 8, "O": 59, "P": 10}, "density_g_per_cm3": 2.691, "youngs_modulus_gpa": 76.102, "mean_coordination": 4.553, "mean_bond_length_angstrom": 1.928, "formation_energy_ev_per_atom": -2.873, "static_dielectric_constant": 6.251, "refractive_index": 1.546, "tauc_gap_ev": 6.282, "bulk_modulus_gpa": 57.725, "shear_modulus_gpa": 29.721, "electronic_dielectric_constant": 2.362, "hse06_gap_between_levels_at_gamma_ev": 5.9, "failures": [], "structure_from_the_learned_potential": {"cubic_cell_side_angstrom": 10.671, "positions_angstrom": {"Al": [[9.424, 9.882, 8.378], [4.494, 8.197, 9.211], [9.315, 2.056, 9.533], [6.789, 1.623, 6.145], [3.574, 3.913, 2.353], [6.025, 6.242, 2.994], [0.284, 10.643, 2.017], [1.499, 9.468, 9.672], [4.18, 3.687, 9.915], [3.041, 9.228, 1.078], [0.803, 5.499, 1.437], [10.373, 5.465, 6.659], [6.774, 8.018, 0.631], [1.054, 2.588, 0.923], [3.989, 5.704, 7.781], [5.713, 7.918, 6.233], [9.774, 1.347, 6.401], [5.129, 8.902, 3.321], [1.49, 10.611, 4.826], [3.031, 6.902, 3.097]], "Na": [[6.591, 2.906, 1.291], [6.985, 5.686, 9.136], [0.605, 2.892, 4.06], [8.574, 10.143, 3.953], [1.416, 2.176, 8.165], [10.177, 8.058, 0.738], [5.352, 4.112, 5.167], [0.095, 7.646, 4.061]], "O": [[5.198, 9.777, 8.831], [10.418, 9.288, 9.622], [4.966, 4.631, 8.69], [3.012, 8.437, 10.177], [7.684, 9.6, 8.392], [8.688, 5.17, 7.531], [7.486, 0.948, 2.23], [8.278, 0.918, 5.633], [6.022, 9.621, 6.503], [3.07, 0.725, 4.431], [5.063, 7.793, 4.64], [8.365, 1.046, 10.567], [8.303, 7.869, 4.116], [2.407, 3.925, 9.55], [0.556, 4.739, 8.113], [9.332, 10.052, 1.582], [2.837, 3.987, 4.123], [1.758, 8.88, 8.007], [0.988, 4.656, 5.582], [0.112, 2.635, 10.164], [7.11, 3.397, 6.421], [6.398, 1.019, 7.747], [1.66, 9.017, 5.607], [4.521, 3.962, 0.888], [2.399, 0.386, 9.431], [7.138, 9.705, 0.565], [6.885, 5.76, 4.469], [4.424, 2.331, 2.988], [3.464, 4.878, 6.312], [10.178, 9.329, 6.852], [5.675, 7.39, 10.167], [2.543, 6.192, 8.636], [5.295, 1.74, 5.203], [9.736, 5.507, 1.866], [2.627, 1.849, 0.768], [0.675, 1.189, 5.721], [7.158, 5.267, 2.022], [1.384, 9.763, 0.92], [8.217, 6.952, 0.538], [2.448, 6.462, 4.699], [4.33, 5.667, 2.859], [0.819, 5.776, 10.373], [8.316, 4.439, 0.041], [1.527, 6.833, 2.221], [4.693, 7.318, 7.576], [0.288, 1.682, 2.165], [9.605, 3.159, 6.532], [3.55, 8.532, 2.587], [4.365, 1.912, 9.681], [4.095, 10.591, 0.632], [9.309, 5.922, 5.23], [7.331, 7.19, 6.364], [5.237, 10.619, 3.497], [9.77, 0.95, 8.152], [0.497, 9.97, 3.571], [8.148, 2.993, 8.607], [6.138, 7.873, 2.279], [0.502, 7.081, 6.735], [1.723, 4.048, 1.769]], "P": [[3.406, 0.997, 10.441], [6.34, 10.181, 7.914], [8.376, 5.485, 1.095], [1.548, 5.16, 9.175], [8.052, 0.147, 1.105], [0.862, 8.557, 6.835], [4.47, 1.185, 4.004], [2.411, 5.01, 5.176], [8.001, 6.715, 5.042], [8.359, 3.708, 7.29]]}}, "structure_relaxed_by_dft": {"cubic_cell_side_angstrom": 10.686, "positions_angstrom": {"Al": [[9.443, 9.904, 8.394], [4.508, 8.214, 9.23], [9.324, 2.055, 9.549], [6.792, 1.631, 6.152], [3.577, 3.917, 2.357], [6.03, 6.24, 2.983], [0.291, 10.655, 2.03], [1.507, 9.478, 9.682], [4.185, 3.694, 9.921], [3.048, 9.245, 1.08], [0.802, 5.501, 1.433], [10.386, 5.463, 6.663], [6.787, 8.035, 0.644], [1.051, 2.588, 0.933], [3.993, 5.723, 7.788], [5.72, 7.93, 6.249], [9.79, 1.358, 6.409], [5.132, 8.909, 3.331], [1.497, 10.62, 4.837], [3.026, 6.909, 3.08]], "Na": [[6.612, 2.9, 1.281], [6.997, 5.716, 9.14], [0.62, 2.889, 4.077], [8.596, 10.145, 3.979], [1.41, 2.185, 8.198], [10.211, 8.065, 0.751], [5.361, 4.111, 5.192], [0.099, 7.638, 4.085]], "O": [[5.218, 9.788, 8.846], [10.438, 9.308, 9.641], [4.968, 4.645, 8.696], [3.025, 8.46, 10.191], [7.703, 9.643, 8.411], [8.696, 5.17, 7.548], [7.504, 0.945, 2.234], [8.289, 0.931, 5.65], [6.049, 9.625, 6.522], [3.072, 0.724, 4.436], [5.064, 7.82, 4.661], [8.379, 1.049, 10.591], [8.327, 7.874, 4.143], [2.411, 3.932, 9.546], [0.549, 4.754, 8.127], [9.357, 10.078, 1.582], [2.843, 4.001, 4.126], [1.746, 8.864, 8.025], [0.996, 4.666, 5.591], [0.104, 2.634, 10.19], [7.123, 3.402, 6.437], [6.394, 1.02, 7.752], [1.656, 9.031, 5.628], [4.519, 3.961, 0.886], [2.407, 0.379, 9.433], [7.164, 9.718, 0.577], [6.885, 5.771, 4.465], [4.413, 2.329, 2.992], [3.469, 4.914, 6.309], [10.19, 9.335, 6.874], [5.683, 7.411, 10.194], [2.538, 6.203, 8.633], [5.304, 1.734, 5.198], [9.75, 5.514, 1.841], [2.613, 1.843, 0.752], [0.673, 1.183, 5.728], [7.179, 5.283, 2.019], [1.391, 9.782, 0.924], [8.229, 6.97, 0.534], [2.436, 6.47, 4.678], [4.332, 5.677, 2.852], [0.836, 5.771, 10.386], [8.316, 4.461, 0.024], [1.52, 6.846, 2.207], [4.705, 7.336, 7.6], [0.296, 1.68, 2.181], [9.622, 3.166, 6.546], [3.562, 8.535, 2.579], [4.363, 1.917, 9.694], [4.094, 10.614, 0.625], [9.301, 5.907, 5.247], [7.328, 7.18, 6.373], [5.223, 10.632, 3.486], [9.79, 0.957, 8.163], [0.5, 9.973, 3.582], [8.168, 2.99, 8.617], [6.148, 7.881, 2.29], [0.488, 7.088, 6.727], [1.731, 4.051, 1.765]], "P": [[3.403, 1.0, 10.447], [6.354, 10.199, 7.925], [8.385, 5.501, 1.082], [1.552, 5.167, 9.178], [8.073, 0.147, 1.111], [0.855, 8.558, 6.847], [4.47, 1.183, 4.004], [2.413, 5.026, 5.176], [8.005, 6.712, 5.051], [8.373, 3.71, 7.303]]}}, "run_times": ["melt and quench on the learned potential PET-MAD-S 1.6 (with VASP's single points, to correct its pressure), 6 runs (97 to 102 atoms): 4,701 to 6,848 s each on 4 vCPUs (AMD EPYC, Intel Xeon).", "r²SCAN+rVV10 relaxation in VASP, 6 runs (97 to 102 atoms): 323 to 769 s each on 16 vCPUs (AMD EPYC, Intel Xeon).", "r²SCAN response to a field in VASP, 4 runs (97 to 102 atoms): 477 to 1,477 s each on 16 vCPUs (AMD EPYC, Intel Xeon).", "r²SCAN+rVV10 force constants in VASP, 4 runs (97 to 102 atoms): 817 to 1,182 s each on 16 vCPUs (AMD EPYC, Intel Xeon).", "r²SCAN+rVV10 elastic constants in VASP, 6 runs (97 to 102 atoms): 1,351 to 2,284 s each on 16 vCPUs (AMD EPYC, Intel Xeon).", "HSE06 levels in VASP, 4 runs (97 to 102 atoms): 92 to 124 s each on 16 vCPUs (AMD EPYC, Intel Xeon).", "r²SCAN optical spectrum in VASP, 4 runs (97 to 102 atoms): 557 to 650 s each on 16 vCPUs (AMD EPYC)."]}